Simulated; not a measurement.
{"formula": "SrFeCmO4", "space_group": "I4mm", "property": "effective masses", "method": {"name": "r²SCAN+U without spin–orbit coupling or phonons, as the bare bands' conductivity masses, averaged over each edge's carriers at 300 K", "program": "The DFT code and BoltzTraP2 26.3.1", "known_error": "We have no test on magnets or on bands as narrow as its electrons', whose masses depend strongly on the functional and the U, and whose real carriers often hop as small polarons."}, "notes": ["A carrier's mass is the harmonic mean over directions.", "The distance to the next band is the least at one k-point, among the states within 0.1 eV of the edge.", "The masses are averaged over magnetic domains.", "The moments are held in their order, which a real crystal may have lost at 300 K. Another order, even of nearly the same energy, can halve or double a heavy mass.", "Values are capped at 50 mₑ. A heavier mass is only rough, and the interpolation's noise can make it far too light.", "These masses can depend strongly on the U, and with the same U two codes differed by a quarter in one of our tests. Real carriers in such a crystal may hop as small polarons, which are left out.", "In reality an actinide's 5f bands are much changed by spin–orbit coupling and by correlation, which are left out, so the figures for any edge that is made of them are only a rough guide.", "The remaining notes are on the crystal's structure and ground state.", "Nearly all the compounds of Cm from which the hull is built are copies of like elements' compounds, so a missing competing phase is likelier than usual.", "In our tests on oxides, the gap in r²SCAN with a U missed measured ones by 0.5 eV on average, and was about as often too wide as too narrow.", "r²SCAN+U can choose the wrong magnetic order, or give one to a crystal that really has none."], "values": {"electron_mass_mₑ": 15, "electron_masses_by_direction_mₑ": {"in the ab plane": 17, "along c": 11}, "electron_density_of_states_mass_mₑ": 17, "effective_density_of_conduction_states_at_300_K_per_cm3": 1.8e+21, "distance_to_the_next_conduction_band_of_its_spin_eV": 0.0, "hole_mass_mₑ": 0.96, "hole_masses_by_direction_mₑ": {"in the ab plane": 0.64, "along c": "over 50"}, "hole_density_of_states_mass_mₑ": 3.1, "effective_density_of_valence_states_at_300_K_per_cm3": 1.4e+20, "distance_to_the_next_valence_band_of_its_spin_eV": 0.19}, "structure": {"cell": {"a": 3.854, "c": 12.427}, "sites": [["Sr", "2a", 0, 0, 0], ["Fe", "2a", 0, 0, 0.3611], ["Cm", "2a", 0, 0, 0.7163], ["O", "2a", 0, 0, 0.1896], ["O", "2a", 0, 0, 0.5297], ["O", "4b", 0, 0.5, 0.3474]], "relaxed_in": "r²SCAN+U (U = 2.5 eV on Fe)", "starting_structure": "a guess, made by putting other elements into another crystal's structure, with its cell estimated from like compounds, by learned potentials and a fit to DFT's volumes"}, "ground_state": {"method": "r²SCAN+U", "program": "dft", "energy_above_hull_meV_per_atom": 28, "magnetic_order": "antiferromagnetic"}, "notes_on_the_results": {"notes": ["Holes: 0.64 mₑ in the ab plane and 530 along c, with a harmonic mean of 0.96. Their density-of-states mass, with all bands and valleys, is 3.12 mₑ. At the edge's own wavevector, the next band of its spin lies 0.37 eV lower. Among the states within 0.1 eV of the edge, that vertical distance falls to about 0.19 eV.", "The magnetic cell is twice as large as the crystal's primitive cell. That folds the bands, so the next band can be the same one, brought from another wavevector."]}, "run_times": {"this_property": ["r²SCAN+U single point with band energies, 7 runs (14 atoms, 200 k-points, spin-polarised): from 44 s (bands at 253 k-points) to 2.7 min (bands at 282 k-points) on 16 vCPUs, summing to 10 min.", "BoltzTraP2, band interpolation and Boltzmann transport (14 atoms, 12 bands, 625 irreducible k-points): 26 s on 4 vCPUs (Intel Xeon).", "Together these used 2.8 vCPU-hours."]}}